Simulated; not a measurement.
{"formula": "Ni6InSb", "space_group": "Pmm2", "property": "optical response and colour of a metal", "method": {"name": "r²SCAN", "program": "dft", "known_error": "In our tests on 21 metals, its reflectance near 633 nm missed the measured one by 4 percentage points in the median, but by 19 to 28 in copper, TiN and AuAl₂, and in an earlier test by 38 in VN."}, "notes": ["The spectrum is that of independent particles, without local fields or spin–orbit coupling. The free electrons' damping isn't calculated, but taken as 0.1 eV. The transitions between bands are smeared by 0.1 eV, and their lifetimes, which would smooth peaks and dips, are left out.", "A reflectance is a flat surface's at normal incidence, and the colour is that of its mirror reflection in daylight. They and ε are means over polarisations. The film is free-standing and has that mean ε, and the sunlight is AM1.5G. The sphere is far smaller than the wavelength, and a value for a range is a mean over photon energy.", "The lowest plasmon is taken as the first energy at which ε₁ rises through zero with an ε₂ under 2, or under 5 if that zero is sharp. The strongest peak of energy loss can lie far higher. Over 8 eV ε₁ often grazes zero, so the plasmon can be many eV wide, and another zero could have counted. Its energy hasn't been tested against measurement."], "caution": "The crystal's structure or ground state is in some doubt; see the notes after the results.", "values": {"unscreened_plasma_energy_of_free_electrons_eV": 4.17, "least_unscreened_plasma_energy_over_polarisations_eV": 3.62, "polarisation_of_plasmon_and_onset": "along a", "lowest_plasmon_eV": 14.74, "interband_onset_eV": null, "reflectance_percent": {"450 nm": 44, "550 nm": 55, "633 nm": 60, "650 nm": 60}, "permittivity_at_633_nm": {"ε1": -6.5, "ε2": 16}, "interband_ε2": {"0.5 eV": 76, "0.75 eV": 48, "1 eV": 35, "1.25 eV": 29, "1.5 eV": 24, "2 eV": 15, "3 eV": 7.9, "5 eV": 8.1}, "plasmonic_quality_−ε1/ε2_at_633_nm": 0.41, "colour_CIELAB": {"L*": 79, "a*": 0, "b*": 11, "C*": 11}, "sunlight_absorbed_by_an_opaque_piece_percent": 39, "daylight_through_a_10_nm_film_percent": 32, "width_of_hyperbolic_range_eV": 0.0, "absorption_of_a_small_sphere_in_water_um2_per_um3": {"400 to 700 nm": 24, "700 to 1350 nm": 5.1}, "mean_interband_ε2_from_800_to_2500_nm": 40}, "structure": {"cell": {"a": 4.225, "b": 5.29, "c": 4.486}, "sites": [["Ni", "1a", 0, 0, 0], ["Ni", "1d", 0.5, 0.5, 0.3951], ["Ni", "2g", 0, 0.247, 0.5224], ["Ni", "2h", 0.5, 0.2432, 0.8621], ["In", "1b", 0, 0.5, 0.0204], ["Sb", "1c", 0.5, 0, 0.3627]], "relaxed_in": "r²SCAN", "starting_structure": "a calculated one, made by putting other elements into a structure from the Materials Project or the Crystallography Open Database and relaxing it with the learned potential PET-OMat"}, "ground_state": {"method": "r²SCAN", "program": "dft", "energy_above_hull_meV_per_atom": 40, "magnetic_order": "none"}, "notes_on_the_results": {"notes": ["The free electrons' plasma energy is 4.17 eV (4.6 along a, 3.6 along b and 4.3 along c). The plasmon is given for light polarised along a, where the crystal conducts best. That polarisation's ε₁ first rises through zero at 2.91 eV, but with an ε₂ of 7.9 that is too damped to count as a plasmon. The lowest zero that is sharp, or has little loss, is the plasmon at 14.74 eV.", "Up to 8 eV, the mean ε₂ of the transitions between bands has a local peak of 9.2 at 4.4 eV. For light polarised along a, the ε₂ of the transitions between bands is already over 1 at 0.3 eV, the lowest energy that is looked at, so no onset is given. A clear window, in which it stays under 1 just above the plasmon, is looked for only where the plasmon lies under 5 eV.", "At 633 nm, depending on the polarisation, it reflects 61% along a, 57% along b and 61% along c, a contrast of 4 points.", "The absorption of a small sphere of it in water has no strong, clear peak between 0.5 and 5 eV, but rises to 48 μm² per μm³ by 5 eV. The sphere's plasmon needs ε₁ near −3.5 and a small ε₂.", "From 5.93 eV to 6.30 eV, ε₁ is negative for one polarisation and positive for another, and that is the widest of several such stretches. But to count as hyperbolic it has to be larger in size than ε₂ in both, and no such range is 0.05 eV wide. Within that stretch it comes nearest at 6.11 eV, where ε is −0.82 + 8.2i along a, 0.81 + 8.1i along b and 0.11 + 8.5i along c.", "The remaining notes are on the crystal's structure and ground state.", "Another structure of this formula, one from Alexandria in space group P4/mmm, lies 5 meV per atom below the crystal."]}, "run_times": {"this_property": ["r²SCAN single point with independent-particle optics (8 atoms, 588 k-points, 294-point k-mesh for the optics, 135 bands, k·p interpolation between the k-points): 2.5 min on 4 vCPUs (AMD EPYC)."]}}